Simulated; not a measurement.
{"series": "The residual resistivity of Rh (fcc) with W on sites of Rh", "what_changes": "their number", "about": "These values are gathered from the members' own records, and the series may have further members that aren't given here. A pair of members is compared in the methods that have both. The methods disagree on it if two put it in opposite orders, each by more than any stated margin, and it's otherwise too close to tell if one is within that margin. Signs are counted likewise. A percentage is null where the mean size is within the margin. Agreement between methods doesn't show that they're right.", "quantities": [{"quantity": "the residual resistivity, in µΩ·cm", "methods_and_checks": ["The Kubo–Greenwood formula on plane-wave DFT in VASP, with our own extrapolation from an added scattering rate η to none, in three random supercells of about 200 sites, with their atoms at rest after relaxations by a learned potential and then PBEsol. The cells' scatter leaves a value unsure by several per cent or more, in all the methods alike, so close members' order is unsure. We didn't calculate whether a crystal would hold so much disorder. We compared about 680 of our results with about 3 defects for each 100 sites, in PBEsol, with the dilute limit by another method and program, which they needn't match exactly. In hosts with ample carriers, about 530 defects with no spin gave a median of 0.99 times that limit, with four fifths between 0.78 and 1.22 times, and all between 0.3 and 2.5. Another 70 weak scatterers, whose limit is under 5 µΩ·cm, gave 0.8 to 2.3 times, and 34 that were run with spin 0.2 to 1.9. In semimetals and other hosts with few carriers, 46 gave 0.1 to 3.3 times. That leaves out the cases that we call unresolved and ten whose guests lay in another place, and no larger amount was compared. The functionals share these errors, so their spread is no bound on them. This method narrowly passed its lab check on crystals. r²SCAN (or PBEsol, for three with moments) was off by a factor of 1.32 on average, where our limit for passing is 1.35, against the measured residual resistivities of 21 crystals with 2 to 26% of vacancies or solutes. It gave 0.6 to 1.3 times the measured value, but 3.5 times for one nitride whose perfect crystal is unstable. It put in the right order all ten pairs that differ only in amount, and whose measured values differ by over 20%. None had interstitials or exchanged atoms, and none was of NiAl, TiN, Ru, Mo, Rh or Ir."], "members": [{"member": "2.9 for each 100 of all its sites", "r²SCAN": 7.1, "PBEsol": 6.8, "LDA": 6.8}, {"member": "5.8 for each 100 of all its sites", "r²SCAN": 13.9, "PBEsol": 13.6, "LDA": 13.5}, {"member": "12.0 for each 100 of all its sites", "r²SCAN": 29.7, "PBEsol": 29.0, "LDA": 28.6}], "agreement": {"margin": 2.0, "all methods": {"on_each_member's_sign": {"agree": 3, "disagree": 0}, "on_each_pair's_order": {"agree": 3, "disagree": 0}}, "PBEsol against r²SCAN": {"on_each_member's_sign": {"agree": 3, "disagree": 0}, "on_each_pair's_order": {"agree": 3, "disagree": 0}, "mean_difference": -0.433, "mean_absolute_difference_as_percent_of_the_mean_size": 2.6, "mean_absolute_difference_in_changes_between_members_as_percent_of_their_mean_size": 1.8}, "LDA against r²SCAN": {"on_each_member's_sign": {"agree": 3, "disagree": 0}, "on_each_pair's_order": {"agree": 3, "disagree": 0}, "mean_difference": -0.6, "mean_absolute_difference_as_percent_of_the_mean_size": 3.6, "mean_absolute_difference_in_changes_between_members_as_percent_of_their_mean_size": 3.5}}}]}